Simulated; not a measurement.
{"material": "amorphous Ca₆₀Al₃₀Ga₁₀", "nominal_atomic_percent": {"Al": 30.0, "Ca": 60.0, "Ga": 10.0}, "how_its_cells_were_made": "The learned potential PET-MAD-S 1.6 cooled 6 melts of about 100 atoms (starting temperature 1400 to 1600 K) at 16 to 17 K/ps, with its pressure corrected to DFT's, to 45% of their starting temperature, and then to 300 K in a few ps. VASP, in r²SCAN at one k-point, without spin, then relaxed each glass's atoms and volume at 0 K. So fast a quench leaves more disorder than a real glass has, and the composition may really crystallise or unmix.", "cell": "Number 6 of 6. One cell's values scatter about the glass's.", "atoms_in_the_cell": {"Al": 30, "Ca": 60, "Ga": 10}, "structure": {"method": "A learned potential's quench, relaxed in r²SCAN by VASP.", "cubic_cell_side_angstrom": 14.457, "positions_angstrom": {"Al": [[0.03, 4.94, 10.28], [13.01, 3.01, 4.5], [11.19, 8.54, 5.96], [11.79, 6.51, 1.7], [3.5, 14.11, 10.73], [4.63, 2.41, 2.94], [14.15, 1.04, 3.0], [4.68, 12.23, 9.03], [7.49, 5.46, 0.85], [0.96, 9.48, 9.3], [6.99, 5.3, 6.53], [14.33, 1.0, 6.02], [4.22, 6.26, 6.5], [7.37, 3.58, 13.29], [6.37, 7.95, 1.12], [5.57, 3.51, 0.78], [12.28, 12.63, 14.25], [10.39, 0.07, 0.61], [13.42, 7.57, 9.89], [3.05, 4.49, 1.4], [3.49, 12.02, 2.54], [11.57, 1.83, 2.23], [12.9, 3.17, 11.69], [6.33, 7.9, 6.32], [5.18, 14.18, 2.35], [11.03, 8.64, 3.36], [10.96, 4.21, 3.21], [1.59, 10.01, 2.82], [8.59, 12.42, 6.24], [9.85, 10.22, 7.44]], "Ca": [[10.3, 11.4, 1.78], [4.64, 2.3, 12.21], [4.88, 5.94, 13.33], [4.7, 9.13, 3.75], [1.69, 3.35, 4.29], [8.03, 1.21, 6.83], [14.03, 4.01, 7.25], [8.36, 6.23, 12.12], [5.58, 6.9, 9.33], [7.4, 3.6, 9.62], [9.39, 12.35, 12.88], [6.44, 9.68, 12.41], [1.24, 6.82, 7.77], [4.77, 3.24, 6.0], [8.44, 13.84, 3.41], [7.28, 0.72, 0.17], [4.35, 13.1, 13.81], [1.52, 12.67, 7.81], [0.09, 12.65, 4.19], [12.62, 6.47, 12.92], [13.4, 1.04, 14.04], [14.07, 9.77, 12.23], [9.45, 8.26, 0.44], [2.88, 11.04, 11.17], [3.63, 9.51, 7.42], [13.83, 4.06, 1.67], [7.95, 3.0, 3.2], [0.04, 9.4, 5.64], [8.29, 9.73, 4.66], [6.73, 13.93, 10.86], [12.91, 6.26, 4.58], [5.52, 5.55, 3.5], [13.28, 13.21, 11.21], [10.47, 9.19, 10.86], [13.24, 9.56, 1.55], [1.37, 3.91, 12.98], [9.04, 7.25, 7.98], [0.85, 12.43, 0.58], [12.75, 10.48, 8.4], [10.36, 3.98, 0.14], [11.33, 0.51, 5.21], [11.92, 1.56, 8.69], [11.39, 11.56, 5.13], [6.59, 11.32, 1.38], [3.16, 4.15, 9.11], [3.42, 9.59, 0.21], [2.88, 0.15, 4.56], [7.12, 10.3, 8.66], [2.17, 6.86, 4.08], [8.87, 6.47, 3.69], [10.02, 13.0, 8.92], [2.48, 1.29, 1.05], [1.1, 7.07, 0.75], [0.91, 1.59, 10.02], [2.06, 7.28, 11.29], [11.3, 5.12, 9.86], [5.46, 12.37, 5.41], [10.24, 4.23, 6.3], [10.0, 1.6, 11.96], [4.59, 0.74, 8.13]], "Ga": [[2.04, 1.95, 7.08], [3.94, 7.02, 1.57], [6.04, 0.88, 4.59], [1.69, 14.3, 12.61], [12.25, 13.59, 2.44], [12.43, 6.86, 7.5], [6.92, 13.2, 8.05], [12.98, 13.44, 7.35], [11.42, 10.26, 13.55], [2.65, 11.21, 4.99]]}}, "density": {"method": "The volume that VASP's r²SCAN gave after the learned potential's quench.", "known_error": "Against 31 measured amorphous metals it was 3% high on average, and its root-mean-square error in a change was 9%.", "g_per_cm3": 2.15}, "resistivity": {"method": "Calculated by the Kubo–Greenwood formula, in r²SCAN without spin, by our plane-wave PAW DFT code, at 500 eV on a shifted 3×3×3 mesh. The formula's delta function is broadened to a half-width of 0.1 eV at 1/e of its height. The conductivity is averaged over the axes. The structure is VASP's relaxed one, with no thermal motion, so the temperature enters only by the Fermi function. Spin–orbit coupling, localisation beyond the cell, and a real sample's impurities, voids and surfaces are left out.", "known_error": "It narrowly missed our bar on 93 measured amorphous metals with under 40% of Mn, Fe and Co. It was about 10% low on average, and the root-mean-square error of the logarithm was 26% (32% among films), against 53% for one constant. By a split made afterwards, the 71 that are based on transition metals give 21% against 28%, with 83% of clearly different pairs in the right order, where our bar is 85%. All ten that measure over 300 µΩ cm came out at 0.4 to 0.7 of that. Only one of the 93 held nitrogen, and none was a boride or phosphide of an early transition metal.", "at_300_k_microohm_cm": 246.0, "at_other_broadenings_microohm_cm": {"0.05 eV": 239.0, "0.2 eV": 246.0, "0.4 eV": 222.0}, "notes_on_the_results": {"cautions": ["The ten checked alloys that were calculated at over 200 µΩ cm came out at 0.5 to 1.4 of their measured values, and mostly too low."]}}, "density_of_states": {"method": "Our sums over the same levels, in r²SCAN without spin, by our plane-wave PAW DFT code, each broadened by exp(−x²/s²) with s = 0.15 eV, and counting both spins.", "known_error": "It wasn't checked against measurements. A measured Sommerfeld coefficient is larger than the bare one, by the electrons' coupling to vibrations and spins.", "at_the_fermi_level_per_ev_and_atom": 0.62}, "run_times": ["r²SCAN ground state and Kubo–Greenwood sums in our DFT code (100 atoms): 373 s on 16 vCPUs (AMD EPYC)."]}